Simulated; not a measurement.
{"formula": "Ca4LaO(BO3)3", "space_group": "Cm", "property": "quasiparticle band gap", "method": {"name": "G₀W₀ from r²SCAN, without phonons or spin–orbit coupling, but for the values that name the coupling", "program": "dft", "known_error": "In our tests on 11 crystals to which it gave over 7 eV, G₀W₀ from r²SCAN missed the measured band gap by 0.45 eV on average and by up to 0.9, and was too wide in all five oxides and too narrow in three of four fluorides."}, "notes": ["r²SCAN puts the empty f levels of La among the d levels and mixes the two, which GW on fixed orbitals can't undo. Where those states form the conduction bottom, the gap can come out too wide. In our tests on eleven such crystals, a start from HSE06 gave from 0.7 eV less to 0.5 more than one from r²SCAN, and 0.2 less in the median, where in other wide gaps it gives 0.2 to 0.5 more.", "For the gap with spin–orbit coupling, each band edge is moved as the coupling moves it in r²SCAN.", "Excitons absorb light below this gap: by some tens of meV in a covalent semiconductor, by up to several tenths of an eV in an oxide, and by 1 to 4 eV where molecular ions or separate groups, such as NO₂⁻ or VO₄³⁻, hold them.", "The DFT code gives the quasiparticle levels, and our own scripts extrapolate them in plane waves and k-points and interpolate them onto a denser mesh of k-points."], "values": {"band_gap_eV": 7.19, "gap_type": "direct", "valence_top_at": "Γ", "conduction_bottom_at": "Γ", "least_direct_gap_eV": 7.19, "numerical_error_eV": 0.1, "quasiparticle_weight_at_valence_top": 0.79, "quasiparticle_weight_at_conduction_bottom": 0.86, "gap_between_the_same_states_in_r²SCAN_eV": 4.95, "gap_between_the_same_states_with_bare_exchange_eV": 14.7, "band_gap_with_spin_orbit_eV": 7.19, "least_direct_gap_with_spin_orbit_eV": 7.19}, "structure": {"cell": {"a": 8.147, "b": 16.047, "c": 3.628, "beta": 101.4}, "sites": [["Ca", "4b", 0, 0.1144, 0], ["Ca", "4b", 0.1287, 0.3186, 0.3381], ["La", "2a", 0.3532, 0, 0.6652], ["B", "2a", 0.7412, 0, 0.3764], ["B", "4b", 0.3128, 0.1958, 0.7578], ["O", "2a", 0.1734, 0, 0.0818], ["O", "2a", 0.5683, 0, 0.279], ["O", "4b", 0.1601, 0.1687, 0.5588], ["O", "4b", 0.322, 0.2707, 0.9453], ["O", "4b", 0.326, 0.4252, 0.4247], ["O", "4b", 0.4554, 0.1485, 0.7631]], "relaxed_in": "r²SCAN", "starting_structure": "a measured one from the Crystallography Open Database"}, "ground_state": {"method": "r²SCAN", "program": "dft", "energy_above_hull_meV_per_atom": 1, "band_gap_eV": 4.95, "magnetic_order": "none"}, "notes_on_the_results": {"notes": ["On 24 k-points, with the screening and the empty bands cut off at 100 eV, G₀W₀'s gap is an unconverged 6.57 eV. Extrapolating the mesh, from 16 and 24 points, changes that by −0.01 eV. Extrapolating the basis, by runs with harder PAW files and cutoffs of up to 260 eV on a coarser mesh, and by a remainder that is fitted to higher cutoffs in small cells, changes it by +0.63 eV. The numerical error is about ±0.10 eV, mostly from the basis.", "Spin–orbit coupling changes r²SCAN's gap by under 0.02 eV."]}, "run_times": {"this_property": ["G₀W₀@r²SCAN quasiparticle energies with their ground state, 4 runs (18 atoms): from 16 s (3 k-points, 588 bands, 100 eV screening cutoff) to 67 s (16 k-points, 588 bands, 100 eV screening cutoff) on 4 vCPUs (AMD EPYC), summing to 2.9 min.", "G₀W₀@r²SCAN quasiparticle energies with their ground state, 2 runs (18 atoms): 29 s (24 k-points, 588 bands, 100 eV screening cutoff) and 67 s (3 k-points, 2,273 bands, 260 eV screening cutoff) on 16 vCPUs (AMD EPYC).", "r²SCAN single point with band energies (18 atoms, 48 k-points, bands at 10 k-points): 15 s on 4 vCPUs (AMD EPYC).", "r²SCAN+SOC single point with band energies (18 atoms, 48 k-points, with a search for the band edges over many further k-points): 28 s on 16 vCPUs (AMD EPYC).", "Together these used 46 vCPU-minutes."]}}